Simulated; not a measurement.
{"formula": "Ni3P", "space_group": "I-4", "property": "relaxed structure and ground state", "method": {"name": "r²SCAN+D4", "program": "dft", "in_general": "The crystal is relaxed with density functional theory in a plane-wave PAW code, using r²SCAN+D4, with spin. That is r²SCAN, a meta-GGA functional, with the D4 correction for dispersion forces. DFT starts from a learned potential's guess (PET-MAD or PET-OMat) where that lies near the starting structure, and from the starting structure too where the guess goes far. A few collinear magnetic orders are tried wherever a moment survives, and the relaxation keeps the starting symmetry unless such an order lowers it. All this is at 0 K, for perfectly ordered crystals, without zero-point energy, spin–orbit coupling or a Hubbard U. D4 adds an attraction between pairs of atoms, whose strength goes by their elements, their numbers of neighbours and their estimated charges, and a term for triples. For many elements the pairs' strength can change abruptly with the number of neighbours, which put steps of up to 40 meV per atom in the energies of their measured crystals as we scaled the cells. Such steps turned up with Be, Na, Mg, K, Ca, Cr, Mn, Fe, Co, Ni, Rb, Sr, Tc, Ru, Pd, In, Sn, Cs, Ba, Eu, Re, Os, Tl and Pb, though seldom with some of them. Smaller ones, of up to about 7 meV per atom, also turned up with some of the other elements, most often Mo and W."}, "notes": ["The dispersion term of r²SCAN+D4 can change abruptly with an atom's number of neighbours. As we scaled measured crystals' cells, this put steps of up to 12 meV per atom in the energies of some with Ni. We didn't check this crystal or its elements' references for such a step. One could make its cell and energy wrong."], "structure": {"cell": {"a": 8.838, "c": 4.315}, "sites": [["Ni", "8g", 0.0328, 0.1344, 0.2265], ["Ni", "8g", 0.0767, 0.6118, 0.0086], ["Ni", "8g", 0.1677, 0.7204, 0.4947], ["P", "8g", 0.0486, 0.2149, 0.7307]], "relaxed_in": "r²SCAN+D4", "starting_structure": "a measured one from the Crystallography Open Database", "before_relaxation": {"space_group": "I-4", "cell": {"a": 8.95, "c": 4.385}, "sites": [["Ni", "8g", 0.031, 0.1349, 0.222], ["Ni", "8g", 0.0783, 0.6132, 0.002], ["Ni", "8g", 0.1677, 0.7201, 0.5], ["P", "8g", 0.0458, 0.2131, 0.73]]}}, "values": {"volume_Å3_per_atom": 10.53, "density_g_per_cm3": 8.16, "formation_energy_eV_per_atom": -0.461, "band_gap_eV": 0.0, "magnetic_order": "none"}, "measured": ["Measured at an unlisted temperature: a = 8.950 Å and c = 4.385 Å (Skála and Drábek, Mineralogical Magazine, 2003; COD 9011823). The relaxed volume is 4.0% smaller. In the measured cell, the relaxed fractional coordinates put every atom within 0.04 Å of its measured place."], "notes_on_the_results": {"notes": ["Relaxed Ni₃P: space group I-4, 16 atoms in the primitive cell, 10.53 Å³ per atom, 8.16 g/cm³", "Neighbours: Ni1 has 4 P (1 at 2.26, 2 at 2.29 and 1 at 2.32 Å) and 7 Ni at 2.45 to 2.62 Å. Ni2 has 2 P at 2.18 and 2.24 Å and 12 Ni at 2.40 to 2.88 Å. Ni3 has 3 P (1 at 2.19, 1 at 2.24 and 1 at 2.30 Å) and 10 Ni at 2.44 to 2.78 Å. P has 9 Ni at 2.18 to 2.32 Å.", "Formation energy: −0.461 eV per atom, from ferromagnetic fcc Ni (space group Fm-3m) and black P (space group Cmce; measured enthalpies usually start from red P or else from white P, which lies higher).", "Magnetism: no moments. No lower state came from starting with parallel or opposed spins.", "Band gap (r²SCAN+D4): none, so it is a metal. The density of states at the Fermi level, averaged over about 0.1 eV, is 0.53 per eV per atom."]}, "run_times": {"this_calculation": ["r²SCAN+D4 single point, 6 runs (16 atoms): from 42 s (192 k-points, light settings) to 9.9 min (180 k-points, spin-polarised, light settings) on 4 vCPUs (Intel Xeon), summing to 21 min.", "r²SCAN+D4 single point, 6 runs: from 39 s (32 atoms, 90 k-points, spin-polarised, light settings) to 4.3 min (16 atoms, 180 k-points, spin-polarised, light settings) on 16 vCPUs, summing to 14 min.", "r²SCAN+D4 relaxation (16 atoms, 320 k-points, 6 steps): 60 s on 16 vCPUs (AMD EPYC).", "r²SCAN+D4 single point with band energies (16 atoms, 320 k-points, bands at 193 k-points): 98 s on 16 vCPUs (Intel Xeon).", "Together these used 5.8 vCPU-hours."]}}